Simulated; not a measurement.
{"formula": "GdIn3S6", "space_group": "P2_1/m", "property": "Bader charges", "method": {"name": "r²SCAN, with Bader's analysis of the density", "program": "our DFT code", "known_error": "In our tests on over 100 crystals, our DFT code's and VASP's mean charges of an element differed by 0.01 e in the median, and by about 0.3 e at most, in perchlorates, where our DFT code's match a calculation with all the electrons."}, "notes": ["Sites are numbered by element in the order of the structure's list, and are given only where an element's atoms differ by 0.05 e or more.", "A Bader charge is not an oxidation state: in a salt it's usually smaller, and in an alloy it also counts how the atoms share the space.", "Our own script averages the atoms' charges, and gives any maximum of the density on a bond between two like atoms of a non-metal or metalloid to those atoms.", "The remaining notes are on the crystal's structure and ground state.", "The gap in r²SCAN is typically 20 to 30% too narrow, by our tests.", "r²SCAN can choose the wrong magnetic order, or give one to a crystal that really has none."], "caution": "The crystal's structure or ground state is in some doubt; see the notes after the results.", "structure": {"cell": {"a": 10.883, "b": 3.865, "c": 11.242, "beta": 112.14}, "sites": [["Gd", "2e", 0.2035, 0.25, 0.0524], ["In", "2e", 0.3339, 0.25, 0.4402], ["In", "2e", 0.597, 0.25, 0.1694], ["In", "2e", 0.9823, 0.25, 0.7044], ["S", "2e", 0.1046, 0.25, 0.4514], ["S", "2e", 0.2397, 0.25, 0.7967], ["S", "2e", 0.5612, 0.25, 0.3958], ["S", "2e", 0.5877, 0.25, 0.9275], ["S", "2e", 0.7598, 0.25, 0.7425], ["S", "2e", 0.9631, 0.25, 0.102]], "relaxed_in": "r²SCAN", "starting_structure": "a calculated one from the Open Quantum Materials Database"}, "values": {"mean_charges_e": {"Gd": 1.93, "In": 1.45, "S": -1.05}, "charges_of_unlike_sites_e": {"S1": -0.89, "S2": -0.99, "S3": -0.98, "S4": -1.11, "S5": -1.13, "S6": -1.18}, "mean_basin_volumes_Å3": {"Gd": 16.3, "In": 15.5, "S": 26.0}}, "ground_state": {"method": "r²SCAN", "program": "our DFT code", "energy_above_hull_meV_per_atom": 28, "magnetic_order": "ferromagnetic", "kind_of_order_is_decided_in_this_method": false}, "notes_on_the_results": {"notes": ["The remaining notes are on the crystal's structure and ground state.", "The magnetic order is undecided, since the lowest states are too close to rank with confidence."]}, "run_times": {"this_property": ["Our DFT code, r²SCAN single point with Bader charges (20 atoms, 100 k-points, spin-polarised): 3.6 min on 16 vCPUs (Intel Xeon)."]}}